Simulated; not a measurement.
{"formula": "Hf3ZrRh4", "space_group": "R-3m", "property": "plasma frequency and Fermi velocity", "method": {"name": "r²SCAN", "program": "The DFT code and BoltzTraP2 26.3.1", "known_error": "In our tests on 28 metals, its plasma frequencies missed the measured ones by 13% in the median and were mostly too high, most of all in the magnets Fe and FeSn, at 1.7 and 2.6 times the measured."}, "notes": ["BoltzTraP2 interpolated the bands from 2891 irreducible k-points. The sums over the Fermi surface are at 300 K, without spin–orbit coupling. The plasma frequency is Drude's, unscreened. All electrons are taken to have one mean free path λ, which isn't calculated. Correlations that make electrons heavier are left out."], "structure": {"cell": {"a": 4.55, "c": 23.348}, "sites": [["Hf", "3a", 0, 0, 0], ["Hf", "6c", 0, 0, 0.2485], ["Zr", "3b", 0, 0, 0.5], ["Rh", "6c", 0, 0, 0.1137], ["Rh", "6c", 0, 0, 0.3714]], "relaxed_in": "r²SCAN", "starting_structure": "a calculated one from the Alexandria database"}, "values": {"plasma_frequency_eV": 3.75, "rms_fermi_velocity_1e5_m_per_s": 3.39, "resistivity_times_mean_free_path_1e-16_ohm_m2": 12.9, "lowest_plasma_frequency_eV": 3.72, "highest_plasma_frequency_eV": 3.81, "resistivity_times_mean_free_path_along_best_axis_1e-16_ohm_m2": 12.7, "resistivity_times_mean_free_path_along_worst_axis_1e-16_ohm_m2": 13.0}, "ground_state": {"method": "r²SCAN", "program": "dft", "energy_above_hull_meV_per_atom": 72, "magnetic_order": "none"}, "notes_on_the_results": {"notes": ["The plasma frequency is 3.72 eV in the ab plane and 3.81 along c, with a root mean square of 3.75. On their own k-mesh, these sums have 0.82 states per eV and atom at the Fermi level.", "The resistivity times λ is 13.0 × 10⁻¹⁶ Ω m² in the ab plane and 12.7 along c, with a harmonic mean of 12.9."]}, "run_times": {"this_property": ["r²SCAN single point with band energies (8 atoms, 392 k-points, bands at 58 k-points): 14 s on 4 vCPUs (AMD EPYC).", "r²SCAN single point with band energies, 10 runs (8 atoms, 392 k-points): from 10 s (bands at 169 k-points) to 27 s (bands at 1,248 k-points) on 16 vCPUs (AMD EPYC), summing to 3.0 min.", "BoltzTraP2, band interpolation and Boltzmann transport, 5 runs (8 atoms): from 4 s (5 bands, 58 irreducible k-points) to 59 s (6 bands, 2,891 irreducible k-points) on 4 vCPUs (AMD EPYC), summing to 82 s.", "Together these used 55 vCPU-minutes."]}}